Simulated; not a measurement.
{"formula": "LiPaNSe", "space_group": "R-3m", "property": "magnetic ground state among collinear orders", "method": {"name": "r²SCAN", "program": "dft", "known_error": "On compounds of Ce, Yb and the actinides in our tests, it told rightly whether a magnet has a net moment or is an antiferromagnet in 29 of 41, and gave moments to 30 of 43 that have no magnetic order. Its competing phases and elements may have used any of our builds. Put on one zero, their energies agreed within 0.13 meV per atom in nine of ten, but about one magnetic run in fifty ended in another state."}, "notes": ["The moments are spins alone, and a site's is that within a sphere whose radius is about 0.4 of its atom's shortest bond.", "The values with spin–orbit coupling rest on a further run, with no atom moved and the spins started along c. All the others leave it out.", "Few compounds of Pa have been made, so a missing competing phase is likelier than usual.", "A partly filled 5f shell has several states in r²SCAN, and a calculation can end in one that is up to 0.1 eV per atom above the lowest, with another gap and another ranking of the magnetic orders.", "The moments on protactinium are the spins alone, without the orbital moment, which opposes the spin and is usually as large or larger. The real moments on protactinium, and their order, may be quite different, or they may vanish.", "r²SCAN puts the filled 5f levels of protactinium too high and the empty ones too low, so the real gap may be much wider than r²SCAN's."], "caution": "Some of these results are doubtful; see the notes after them.", "structure": {"cell": {"a": 3.953, "c": 31.629}, "sites": [["Li", "6c", 0, 0, 0.1941], ["Pa", "6c", 0, 0, 0.3768], ["N", "6c", 0, 0, 0.3063], ["Se", "6c", 0, 0, 0.1106]], "relaxed_in": "r²SCAN", "starting_structure": "a calculated one from the Alexandria database"}, "values": {"magnetic_order": "antiferromagnetic", "kind_of_order_is_decided_in_this_method": true, "net_moment_μB_per_formula_unit": 0.0, "site_moments_μB": {"Pa": [0.45, -0.45]}, "with_spin_orbit": {"sizes_of_spin_moments_μB": {"Pa": 0.4}}, "without_it_on_the_same_k_points": {"sizes_of_spin_moments_μB": {"Pa": 0.45}}, "list_of_orders": [{"order": "the ground state's order (spins opposed in all of the Pa–Pa pairs at 3.53 Å and all at 7.73 Å)", "energy_meV_per_magnetic_atom": -33}, {"order": "spins opposed in all of the Pa–Pa pairs at 3.53 Å and none at 7.73 Å", "energy_meV_per_magnetic_atom": -33}, {"order": "no moments", "energy_meV_per_magnetic_atom": 0}]}, "ground_state": {"method": "r²SCAN", "program": "dft", "energy_above_hull_meV_per_atom": 36}, "notes_on_the_results": {"notes": ["By their coarse meshes of k-points, the list's energies can be several meV off.", "Spins are opposed in all of the Pa–Pa pairs at 3.57 Å and in none at 3.95 Å. The spins form alternating (001) layers, 2.8 to 7.8 Å apart.", "This is the lowest state found from 11 collinear starts. The list's distances and energies, per Pa, are from rougher runs with fewer k-points, on the structure relaxed from parallel spins. With the two compared states relaxed and with the full k-points, this state lies 43 meV per Pa below the state without moments."]}}